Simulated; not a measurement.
{"formula": "LaFeO3", "space_group": "Imma", "property": "relaxed structure and formation energy", "method": {"name": "r²SCAN+U (U = 2.5 eV on Fe)", "program": "our DFT code", "known_error": "On oxides and halides with a U in our tests, it missed measured formation enthalpies by 0.03 eV per atom and volumes by 1% on average. Its competing phases and elements may have used any of our builds. Put on one zero, their energies agreed within 0.13 meV per atom in nine of ten, but about one magnetic run in fifty ended in another state."}, "notes": ["A learned potential took the relaxation's first steps, and DFT finished it. No distortion of lower symmetry was looked for, except any that an order of spins or orbitals brings, so the crystal may be unstable against one.", "The hull is built from a list of measured and predicted phases of these elements, in the same method. Most of those were relaxed by a learned potential and then loosely by DFT, which in a few left the potential's cell as it was.", "The energies of the metals with a U, and of O₂, F₂ and Cl₂, each have a shift that is fitted to measured formation enthalpies.", "A label such as O1 counts that element's sites, in the structure's order.", "The formation energy is relative to double hcp La, Fe's fitted energy and O₂'s fitted energy.", "In our tests on oxides, the gap in r²SCAN with a U missed measured ones by 0.5 eV on average, and was about as often too wide as too narrow.", "r²SCAN+U can choose the wrong magnetic order, or give one to a crystal that really has none."], "structure": {"cell": {"a": 5.538, "b": 7.853, "c": 5.597}, "sites": [["La", "4e", 0, 0.25, 0.4915], ["Fe", "4a", 0, 0, 0], ["O", "4e", 0, 0.25, 0.9167], ["O", "8g", 0.25, 0.0458, 0.25]], "relaxed_in": "r²SCAN+U (U = 2.5 eV on Fe)", "before_relaxation": {"source": "a calculated one from the Open Quantum Materials Database", "space_group": "Imma", "cell": {"a": 5.514, "b": 7.806, "c": 5.603}, "sites": [["La", "4e", 0, 0.25, 0.4917], ["Fe", "4a", 0, 0, 0], ["O", "4e", 0, 0.25, 0.9121], ["O", "8g", 0.25, 0.0479, 0.25]]}}, "values": {"formation_energy_eV_per_atom": -2.843, "energy_above_hull_meV_per_atom": 0, "band_gap_eV": 2.7, "gap_is_direct": true, "least_direct_gap_eV": 2.7, "density_g_per_cm3": 6.62, "volume_Å3_per_atom": 12.17, "magnetic_order": "antiferromagnetic", "kind_of_order_is_decided_in_this_method": true, "net_moment_μB_per_formula_unit": 0.0, "dimensions_of_bonding": 3, "is_polar": false, "nearest_neighbours_Å": {"Fe–O": 2.0, "La–O": 2.38}, "neighbours": {"La": "11 O (5 at 2.38 to 2.51 and 6 at 2.82 to 3.07 Å) [1 more O at 3.22 Å]", "Fe": "6 O (4 at 2.00 and 2 at 2.02 Å) [FeO₆ octahedron]", "O1": "2 Fe at 2.02 Å (153° apart) and 3 La (1 at 2.38 and 2 at 2.82 Å)", "O2": "2 Fe at 2.00 Å (159° apart) and 4 La (2 at 2.51 and 2 at 3.07 Å)"}, "shortest_distances_of_other_pairs_Å": {"La–Fe": 3.38, "La–La": 3.87, "Fe–Fe": 3.93}, "lowest_mixture_of_other_formulas": [{"formula": "La3FeO6", "space_group": "Cmc2_1", "share_of_atoms": 0.667, "formation_energy_eV_per_atom": -3.3, "structure_is_from": "the Materials Project"}, {"formula": "Fe2O3", "space_group": "R-3c", "share_of_atoms": 0.333, "formation_energy_eV_per_atom": -1.703, "structure_is_from": "the Materials Project"}], "energy_above_that_mixture_meV_per_atom": -76}, "measured": ["Measured on LaFeO3 (orthorhombic, Pnma): density 6.63 g/cm³.", "Measured on LaFeO3 (orthorhombic perovskite, Pbnm, Pnma): density 6.705 g/cm³ (powder, XRD Rietveld refinement).", "Measured on LaFeO3 (perovskite, Pnma): density 6.631 g/cm³ (from unit-cell volume).", "Measured on LaFeO3 (Pnma): formation enthalpy -1374 kJ/mol, or -2.848 eV/atom (298 K).", "Measured on LaFeO3 (Pnma): formation enthalpy -1351 kJ/mol (compiled experimental thermochemistry).", "Measured on LaFeO3 (orthorhombic perovskite, Pnma): saturation moment per atom 0.0088 μB (single crystal, in a saturating field, weak ferromagnetic moment of canted antiferromagnet).", "Measured on LaFeO3 (orthorhombic perovskite, Pnma): saturation moment per atom 0.0088 μB (single crystal, in a saturating field, weak ferromagnetic moment of canted antiferromagnet, bulk).", "Measured on LaFeO3 (Pnma): volume 12.14 Å³/atom (275 K, diffraction).", "Measured on LaFeO3 (Pnma): volume 12.11 Å³/atom (diffraction).", "Measured on LaFeO3 (Pnma): volume 12.10 Å³/atom (50 K, diffraction)."], "repeats": [{"of": "relaxation and ground state", "report": ["VASP relaxed LaFeO₃ again in r²SCAN+U, from our DFT code's structure but with its own starting spins, with VASP's own PAW files. Our DFT code's values are in brackets.", "It has space group Imma, with a = 5.534 Å (5.538 Å), b = 7.842 Å (7.853 Å), c = 5.590 Å (5.597 Å), and no atom shifted by more than 0.004 Å within the cell.", "Formation energy: −2.860 eV per atom (−2.843).", "Volume: 12.13 Å³ per atom (12.17).", "Gap: 2.80 eV (2.70).", "Net moment: 0.00 μB per formula unit (0.00).", "Largest site moment: 3.96 μB (3.92).", "VASP's U acts within its atomic spheres, on other orbitals than our DFT code's, so the codes differ more than they would without a U. VASP's fitted energies for Fe and O were matched to our DFT code's results, so the formation energies agree partly by construction.", "Magnetism: antiferromagnetic, with no net moment. Spins are opposed in all of the Fe–Fe pairs at 3.93 Å and in none at 5.53 Å. The spins form alternating (011) layers, 2.3 Å apart. The pairs that O bridges at over 140° are Fe–O–Fe at 3.93 Å (153 to 159°), all opposed. The moments within atomic spheres, whose radii are about 0.4 of each atom's shortest bond and so grow with it, are Fe ±3.96 μB.", "This is the lowest state found from eight collinear starts. On the structure relaxed from parallel spins, rougher runs with fewer k-points give the states these energies in meV per Fe, by the share of Fe–Fe pairs that are opposed: this order (all at 3.94 Å and none at 5.55 Å), −228; 2/3 at 3.94 Å and none at 5.55 Å, −164; 2/3 at 3.94 Å and all at 5.55 Å, −156; half at 3.94 Å and all at 5.55 Å, −126; parallel, 0. With each relaxed and with the full k-points, this state lies 234 meV per Fe below parallel spins. The list leaves out further states, from −87 up."], "run_times": {"this_calculation": ["The learned potential PET-OMat, finite-difference Hessian to precondition DFT's relaxation, 2 runs (10 atoms): 9 to 13 s each on 4 vCPUs (AMD EPYC)."]}}], "notes_on_the_results": {"notes": ["Through its 11 O, La shares faces with 4 La and 6 Fe, edges with 2 La and 2 Fe, and corners with 10 La. Through its 6 O, Fe shares faces with 6 La, edges with 2 La, and corners with 6 Fe (Fe–O–Fe 153 to 159°).", "Another structure of this formula, a measured one (COD 1561805) in space group Pnma, lies 5 meV per atom below the crystal, which counts as a tie, and has nearly the same volume.", "Occupations of the d shells' natural orbitals, out of 1 for each spin, with U = 2.5 eV on Fe: Fe, majority 1.00 × 3, 0.99 × 2 and minority 0.28 × 2, 0.10, 0.09 × 2.", "The band gap is direct, at the zone-boundary point k = (0, 0.5, 0.5). Here k is in the reciprocal axes of the conventional cell."]}, "run_times": {"relaxation_and_ground_state": ["The learned potential PET-OMat, first guess at the structure, which DFT may not use (10 atoms): 8 s on 4 vCPUs (Intel Xeon).", "Our DFT code, r²SCAN+U single point, 9 runs (spin-polarised): from 6 s (10 atoms, 72 k-points) to 21 s (20 atoms, 72 k-points, light settings) on 4 vCPUs (AMD EPYC), summing to 2.0 min.", "Our DFT code, r²SCAN+U single point, 4 runs (spin-polarised): from 7 s (20 atoms, 72 k-points, light settings) to 15 s (20 atoms, 90 k-points, light settings) on 16 vCPUs (AMD EPYC), summing to 40 s.", "Our DFT code, r²SCAN+U relaxation, 2 runs (10 atoms, spin-polarised, 5 steps): 10 s (144 k-points) and 11 s (4×4×4 k-mesh) on 16 vCPUs (AMD EPYC).", "Our DFT code, r²SCAN+U single point (10 atoms, 144 k-points, light settings): 8 s on 4 vCPUs (AMD EPYC).", "Our DFT code, r²SCAN+U single point with band energies, 3 runs (10 atoms, 300 k-points, spin-polarised): from 12 s (bands at 52 k-points) to 18 s (bands at 146 k-points) on 16 vCPUs (AMD EPYC), summing to 43 s.", "Together these used 37 vCPU-minutes."]}}